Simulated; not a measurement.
{"subject": "Segregation of Cl in place of Ni to the (110) twin boundary of NiSi (MnP type)", "series": ["Guests in place of Ni at the (110) twin boundary of NiSi (MnP type), in which the guest changes", "Cl in place of Ni at the grain boundaries of NiSi (MnP type), in which the boundary changes"], "method": "Plane-wave PAW r²SCAN, at a cutoff of 480 eV, with no spin–orbit coupling, zero-point energy or entropy. The periodic cell has 144 sites and one guest for every 0.68 nm² of the boundary, 8.3 Å from its images. Its size is fixed, and its second boundary, whose atoms are held, is 12.5 Å away. The learned potential PET-MAD proposed forms at the boundary from 42 starts. r²SCAN relaxed 5 of those forms, mostly the likeliest to be lowest. The perfect crystal, in a cell of 96 sites, was searched likewise. Throughout, the perfect crystal included, the guest replaces one Ni atom. It may prefer another sort of site, which isn't compared here. A guest beside a vacancy wasn't tried, and a large one may lie lower there. Relaxations ran to 0.015 eV/Å, looser than the program's default, on 6 k-points with a Gaussian smearing of 0.25 eV. Each energy is a single point on 36 k-points, at a smearing of 0.15 eV, with a search for lower electronic states, extrapolated to no smearing. In those the program solves a few k-points and interpolates to the rest, which isn't its default, and the search's trials take a coarser mesh. The other cells' meshes are about as dense. The other methods are such single points on r²SCAN's lowest structures, scaled to their own volume of NiSi: PBEsol (390 eV, lengths × 0.9978) and RPBE (390 eV, lengths × 1.0162). Neighbours are an element's atoms up to 1.25 times as far as its nearest. A segregation energy is a form's energy less that of the guest's lowest form in the perfect crystal, so a negative one means that the boundary binds it. Whether the guest would dissolve or precipitate isn't tested.", "known_errors": "In our tests on 6 cases in conducting compounds, twice the area moved the lowest segregation energy by 0.03 eV on average (3% of the mean size, and at most 0.05 eV), and the change in the work of separation by 0.02 eV on average (2% of the mean size, and at most 0.03 eV). Harder searches on other potentials found a form over 0.05 eV lower, in the bulk or at the boundary, in 1 of 20 random cases, and on the faces in 1 of 20. The wider cells were of NiAl, RuAl and TiN, the searches were in those, ZrN and TaN, and neither had a silicide or an antisite.", "lab_check": "Too few measurements could be compared to pass or fail our segregation energies in conducting compounds. Against the only one, a loosely measured free energy in NiAl, r²SCAN bound the guest too strongly, by 438% of the measured size.", "clean_boundary": {"method": "r²SCAN", "crystal": "MnP type", "disorientation_deg": 66.63, "energy_J_m2": 0.647, "excess_volume_A": -0.05, "work_of_separation_J_m2": 3.24, "roomiest_hole_radius_A": 1.94, "roomiest_hole_radius_in_the_bulk_A": 1.93, "repeat_in_coincidence_cells": 1, "found_by": "A search of 999 trials on interatomic potentials, ranked by the learned PET-MAD, varied the grains' slide, the boundary's number of atoms and its repeat, at the crystal's composition. r²SCAN relaxed the lowest candidates, and this is the lowest of those that ended soundly, or the simplest that ties with it."}, "in_the_perfect_crystal": [{"form": "in place of Ni", "r²SCAN": {"site_without_the_guest": {"neighbours": "6 Si at a mean 2.34 Å and 4 Ni at a mean 2.67 Å", "Voronoi_volume_A3": 11.5}, "guest_off_that_site_A": 0.72, "guest_to_neighbours_A": {"Ni": [2.16], "Si": [2.28, 2.28, 2.74]}, "guest_Voronoi_volume_A3": 15.2, "largest_move_of_the_host_A": 0.91, "guest_Bader_charge_e": -0.89}}], "at_the_boundary": [{"form": "in place of Ni, 1.4 Å from the plane (the roomiest site)", "such_places_per_nm2": 5.88, "r²SCAN": {"site_without_the_guest": {"neighbours": "6 Si at a mean 2.39 Å and 5 Ni at a mean 2.69 Å", "Voronoi_volume_A3": 11.8}, "guest_off_that_site_A": 1.03, "guest_to_neighbours_A": {"Si": [2.13, 2.42], "Ni": [2.29]}, "guest_Voronoi_volume_A3": 15.2, "largest_move_of_the_host_A": 0.73, "guest_Bader_charge_e": -0.88, "segregation_energy_eV": -1.18}}, {"form": "in place of Ni, 2.7 Å from the plane", "such_places_per_nm2": 5.88, "r²SCAN": {"site_without_the_guest": {"neighbours": "6 Si at a mean 2.34 Å and 5 Ni at a mean 2.79 Å", "Voronoi_volume_A3": 11.5}, "guest_off_that_site_A": 0.84, "guest_to_neighbours_A": {"Si": [2.19, 2.34, 2.68, 2.71], "Ni": [2.3]}, "guest_Voronoi_volume_A3": 15.0, "largest_move_of_the_host_A": 0.87, "guest_Bader_charge_e": -0.9, "segregation_energy_eV": -0.7}}, {"form": "in place of Ni, 1.9 Å from the plane", "such_places_per_nm2": 5.88, "r²SCAN": {"site_without_the_guest": {"neighbours": "6 Si at a mean 2.38 Å and 5 Ni at a mean 2.66 Å", "Voronoi_volume_A3": 11.4}, "guest_off_that_site_A": 1.0, "guest_to_neighbours_A": {"Ni": [2.16, 2.57, 2.66], "Si": [2.21, 2.58]}, "guest_Voronoi_volume_A3": 14.7, "largest_move_of_the_host_A": 1.06, "guest_Bader_charge_e": -0.78, "segregation_energy_eV": -0.57}}, {"form": "in place of Ni, 2.6 Å from the plane", "such_places_per_nm2": 5.88, "r²SCAN": {"site_without_the_guest": {"neighbours": "6 Si at a mean 2.34 Å and 5 Ni at a mean 2.81 Å", "Voronoi_volume_A3": 11.6}, "guest_off_that_site_A": 1.13, "guest_to_neighbours_A": {"Si": [2.14, 2.66], "Ni": [2.23, 2.24]}, "guest_Voronoi_volume_A3": 14.1, "largest_move_of_the_host_A": 0.58, "guest_Bader_charge_e": -0.84, "segregation_energy_eV": -0.55}}, {"form": "in place of Ni, on the plane (the tightest site)", "such_places_per_nm2": 5.88, "r²SCAN": {"site_without_the_guest": {"neighbours": "6 Si at a mean 2.32 Å and 5 Ni at a mean 2.78 Å", "Voronoi_volume_A3": 11.2}, "guest_off_that_site_A": 1.23, "guest_to_neighbours_A": {"Ni": [2.14, 2.2], "Si": [2.16]}, "guest_Voronoi_volume_A3": 14.4, "largest_move_of_the_host_A": 0.79, "guest_Bader_charge_e": -0.8, "segregation_energy_eV": -0.37}}], "lowest_form": {"segregation_energy_eV": {"r²SCAN": -1.18, "PBEsol": -1.14, "RPBE": -1.16}, "agreement": "The methods agree on the sign. In r²SCAN, PBEsol and RPBE the boundary binds the guest. They span 0.04 eV, or 3% of the largest."}, "cohesion": {"method": "The cell is parted at a cut whose work is within 3% of the least that was found for the clean boundary, by 13 Å of vacuum, with a dipole correction, and relaxed. The change in the work of separation is the guest's energy on the faces less that in its lowest form at the boundary (Rice and Wang's measure), so a positive one strengthens it and a negative one embrittles it. This is ideal brittle parting, with no plasticity, and it matters only as far as the guest gathers there. r²SCAN relaxed 5 of the potential's forms on the faces.", "lab_check": "Too few measurements could be compared to pass or fail our changes to cohesion in conducting compounds. r²SCAN had the right sign for 0 of 2 guests that mechanical tests find to strengthen NiAl's boundaries, or for 2 of 2 with the guest left where the cut finds it. No other compound was checked.", "doubts": ["Some of these results are doubtful; see the notes after them."], "with_the_guest_in_its_lowest_form_on_or_just_under_either_face": {"form": "1.1 Å beyond the outermost plane of a face that ends in Ni and Si, with one Ni site left empty 2.9 Å away", "r²SCAN": {"site_without_the_guest": {"neighbours": "4 Si at a mean 2.18 Å and 3 Ni at a mean 2.67 Å"}, "guest_off_that_site_A": 2.87, "guest_to_neighbours_A": {"Si": [2.21], "Ni": [2.5]}, "largest_move_of_the_host_A": 2.51, "guest_Bader_charge_e": -0.69, "change_in_work_function_eV": 0.15, "segregation_energy_eV": -6.82}, "change_in_work_of_separation_eV_per_guest": {"r²SCAN": -5.63, "PBEsol": -5.41, "RPBE": -5.13}, "at_this_coverage": {"r²SCAN": {"J_m2": -1.33, "percent_of_the_clean_work": -40.9}}, "agreement": "The methods agree on the sign. In r²SCAN, PBEsol and RPBE it lowers the work of separation of the boundary. They span 0.50 eV, or 9% of the largest."}, "with_the_guest_left_where_that_cut_finds_it": {"form": "1.8 Å beyond the outermost plane of a face that ends in Ni and Si, with one Ni site left empty on the other face", "r²SCAN": {"site_without_the_guest": {"neighbours": "4 Si at a mean 2.18 Å and 3 Ni at a mean 2.67 Å"}, "guest_to_neighbours_A": {"Si": [2.18], "Ni": [2.42]}, "largest_move_of_the_host_A": 0.5, "guest_Bader_charge_e": -0.7, "change_in_work_function_eV": -0.02, "segregation_energy_eV": -6.27}, "change_in_work_of_separation_eV_per_guest": {"r²SCAN": -5.09, "PBEsol": -4.88, "RPBE": -4.69}, "at_this_coverage": {"r²SCAN": {"J_m2": -1.2, "percent_of_the_clean_work": -37.0}}, "agreement": "The methods agree on the sign. In r²SCAN, PBEsol and RPBE it lowers the work of this parting, which isn't the easiest. They span 0.40 eV, or 8% of the largest."}, "notes_on_the_results": {"doubts": ["So its faces are metastable, and the value of a guest that disturbs them is unsure by up to about 0.3 eV."]}}, "structure": {"about": "The lowest form at the boundary, relaxed in r²SCAN, in Å, from the guest outwards. The boundary is normal to z.", "cell": [[5.569, 6.108, 0.0], [-5.569, 6.108, 0.0], [0.0, 0.0, 25.082]], "atoms": "Cl 0.00 0.00 0.00; Si 0.88 1.44 -1.29; Ni -0.09 1.62 1.61; Si 1.82 -1.46 -0.63; Si -2.29 0.82 1.17; Si 1.43 0.07 2.50; Si -1.27 -1.01 -2.41; Ni -0.73 -0.65 2.89; Si -1.18 -2.80 0.45; Ni 0.08 -2.72 -1.52; Si 0.64 -2.37 2.00; Ni -2.80 0.43 -1.46; Ni -0.67 1.24 -2.93; Ni 2.90 0.45 -1.41; Ni 2.74 -1.45 1.42; Ni 2.21 2.64 0.03; Ni -2.79 -1.43 1.45; Si -1.30 3.23 0.44; Si 3.38 0.85 1.00; Si 1.57 0.44 -3.38; Ni 0.02 3.46 -1.46; Si -2.18 2.61 -1.90; Ni 2.14 -1.77 -2.84; Si -1.35 1.60 3.44; Ni 2.13 2.24 2.72; Ni 2.10 -3.62 0.09; Si -4.01 -1.24 -0.49; Si 0.66 3.78 1.85; Si -2.06 -3.40 -1.88; Ni 0.04 -0.93 -4.31; Ni -3.44 -1.76 -2.77; Ni -0.02 -4.58 1.43; Si 0.63 2.95 -3.74; Si -2.24 -2.13 3.68; Si 0.58 -0.58 4.77; Si -4.22 0.03 2.47; Ni 4.91 -0.66 0.07; Si 0.62 -3.19 -3.75; Ni -3.49 2.20 2.80; Si 4.33 -0.99 -2.32; Ni 0.00 -2.82 4.23; Si 0.57 -5.02 -0.87; Ni 2.79 0.16 4.33; Ni -2.84 0.15 4.35; Si -4.06 0.50 -3.32; Ni -0.01 3.29 4.17; Si -1.27 0.76 -5.14; Si 3.31 -2.12 3.67; Si -2.18 -1.67 -4.71; Ni -2.76 2.18 -4.19; Ni 2.82 2.19 -4.17; Ni 4.81 -0.67 2.77; Si 1.51 1.90 5.07; Ni -0.65 -4.88 -2.85; Si -1.29 -4.51 3.36; Ni -0.70 1.14 5.62; Ni 2.13 0.04 -5.63; Si 3.41 -1.66 -4.73; Ni 2.10 -1.99 5.66; Ni -0.66 3.02 -5.63; Ni -0.67 -3.08 -5.65; Ni -3.45 0.04 -5.61; Si 1.53 2.29 -6.07; Ni 0.03 5.18 -4.25; Si 4.32 0.78 -5.10; Si 0.64 -1.41 -6.55; Si -1.30 -2.70 6.11; Si 1.48 -4.23 5.13; Si -2.21 -0.28 6.54; Ni -3.49 -1.99 5.64; Ni 0.03 0.85 -7.00; Ni -0.01 -1.00 6.99; Si -1.28 3.40 6.09; Si 0.52 5.52 4.73; Si 1.52 -3.82 -6.08; Si 3.37 -0.28 6.55; Ni -0.70 -4.96 5.62; Si 0.58 1.28 7.51; Ni -2.76 -2.13 -6.96; Ni 2.81 -2.14 -6.96; Ni 2.77 1.99 7.03; Ni -2.79 1.99 7.03; Si -2.16 0.08 -7.54; Si 0.63 4.71 -6.52; Si 3.41 0.08 -7.54; Si -1.24 2.55 -7.88; Si 1.52 -2.40 7.91; Ni -0.68 -1.34 -8.43; Ni -0.01 5.11 6.98; Ni 2.10 -0.12 8.44; Ni 2.13 1.80 -8.28; Si -1.24 -3.56 -7.89; Ni 0.03 -5.26 -7.00; Si 1.52 3.72 7.90; Ni -0.68 3.00 8.39; Si 0.57 -4.84 7.52; Ni -0.68 -3.11 8.39; Si -1.27 -0.85 8.89; Ni -3.47 -0.12 8.45; Ni -3.44 1.80 -8.29; Si 0.62 0.35 -9.21; Si 1.56 -2.03 -8.92; Ni -0.67 4.76 -8.42; Si -2.18 1.58 9.32; Ni 0.01 0.86 9.77; Si 4.30 -0.85 8.88; Si 1.56 4.08 -8.91; Si 3.39 1.58 9.32; Ni 0.06 2.61 -9.80; Ni -2.78 -0.29 -9.83; Ni 2.79 -0.29 -9.83; Ni 0.06 -3.50 -9.80; Ni -2.78 -2.27 9.80; Ni 2.79 -2.27 9.80; Si -4.94 0.35 -9.21; Si -2.09 1.89 -10.17; Si 0.60 -3.02 10.33; Si 0.60 3.09 10.32; Si 1.55 -0.54 10.69; Si 3.48 1.89 -10.17; Si -1.29 -1.81 -10.73; Ni 0.01 -5.25 9.77; Ni -0.64 0.41 -11.13; Ni -0.66 -1.28 11.09; Si -4.02 -0.54 10.69; Ni 2.10 1.69 11.23; Si -1.29 4.30 -10.73; Ni 2.15 -2.64 -11.14; Si 1.50 1.25 -11.55; Si -1.22 1.01 11.72; Ni 2.15 3.47 -11.14; Ni -3.46 1.69 11.23; Ni -0.66 4.83 11.09; Ni 4.93 0.41 -11.13; Si 0.70 -1.16 -12.11; Si -4.07 1.25 -11.55; Si -2.16 -2.71 12.01; Si 4.34 1.01 11.72; Si -2.16 3.40 12.01; Ni 0.00 2.76 -12.44; Ni -2.72 -0.45 -12.47; Ni 2.85 -0.45 -12.47; Ni 0.00 -3.34 -12.44; Si 0.70 4.94 -12.11"}, "run_times": ["relaxations with the learned potential PET-MAD, which propose the guest's sites, 3 runs (96 to 144 atoms): 100 to 572 s each on 16 vCPUs (AMD EPYC, Intel Xeon).", "r²SCAN relaxation, 29 runs (96 to 144 atoms): 98 to 2,175 s each on 8 vCPUs (AMD EPYC, Intel Xeon).", "r²SCAN single point, with a search for lower electronic states, in the DFT code, 2 runs (96 atoms): 336 to 1,733 s each on 8 vCPUs (AMD EPYC, Intel Xeon).", "PBEsol stresses of the perfect crystal, for its lattice, in the DFT code (8 atoms): 54 s on 16 vCPUs (AMD EPYC).", "PBEsol single point, with a search for lower electronic states, in the DFT code, 2 runs (96 atoms): 244 to 283 s each on 8 vCPUs (AMD EPYC, Intel Xeon).", "RPBE stresses of the perfect crystal, for its lattice, in the DFT code (8 atoms): 49 s on 16 vCPUs (AMD EPYC).", "RPBE single point, with a search for lower electronic states, in the DFT code, 2 runs (96 atoms): 263 to 287 s each on 8 vCPUs (AMD EPYC).", "r²SCAN single point, with a search for lower electronic states, in the DFT code, 5 runs (144 atoms): 35 to 56 s each on one H200.", "r²SCAN single point, with a search for lower electronic states, in the DFT code, 3 runs (144 atoms): 38 to 60 s each on one H100.", "PBEsol single point, with a search for lower electronic states, in the DFT code, 5 runs (144 atoms): 20 to 33 s each on one H200.", "RPBE single point, with a search for lower electronic states, in the DFT code (144 atoms): 22 s on one H100.", "RPBE single point, with a search for lower electronic states, in the DFT code, 4 runs (144 atoms): 22 to 34 s each on one H200.", "r²SCAN single point, with a search for lower electronic states, in the DFT code (144 atoms): 649 s on 16 vCPUs (AMD EPYC)."]}